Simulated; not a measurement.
{"series": "Crystals in F-43m with 4 Cu, 1 In and 1 X in the primitive cell: Hall coefficients", "what_changes": "the element X, and at times its site or the structure's type", "about": "These values are gathered from the members' own records, and the series may have further members that aren't given here. A pair of members is compared in the methods that have both. The methods disagree on it if two put it in opposite orders, each by more than any stated margin, and it's otherwise too close to tell if one is within that margin. Signs are counted likewise. A percentage is null where the mean size is within the margin. Agreement between methods doesn't show that they're right.", "quantities": [{"quantity": "the mean weak-field Hall coefficient at 295 K, for equal mean free paths, in 1e-10 m³/C"}, {"quantity": "the mean weak-field Hall coefficient at 295 K, for equal relaxation times, in 1e-10 m³/C"}, {"quantity": "the transverse magnetoresistance at 295 K, in 10 T and for a path of 10 nm, in %", "methods_and_checks": ["Plane-wave PAW DFT, on perfect crystals at zero pressure, some of which may really be disordered, or stable only at another pressure or temperature. The main method is r²SCAN. Every method takes the main one's 0 K lattice. The transport is semiclassical, and the scattering isn't calculated: all states are assumed to have equal paths. It's a mean over three axes at right angles, and has no lab check."], "members": [{"member": "MgCu4In (F-43m)", "PBEsol": 1.6, "LAK": 1.6, "HSE06": 2.0}, {"member": "CaCu4In (F-43m)", "PBEsol": 1.1, "LAK": 1.0, "HSE06": 1.0}, {"member": "ScCu4In (F-43m)", "PBEsol": 2.8, "LAK": 3.0, "HSE06": 3.8}, {"member": "YCu4In (F-43m)", "note": "In r²SCAN, PBEsol, LAK, HSE06 and r²SCAN with spin–orbit coupling its Fermi surface is small, so a slight shift of its bands or slight doping could change these values greatly.", "PBEsol": 4.1, "LAK": 5.9, "HSE06": 8.2}], "agreement": {"margin": 0.01, "all methods": {"on_each_member's_sign": {"agree": 4, "disagree": 0}, "on_each_pair's_order": {"agree": 6, "disagree": 0}}}}]}